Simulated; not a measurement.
{"formula": "Ga4BiAs3", "space_group": "P-43m", "property": "phonon spectrum", "method": {"name": "harmonic phonons by finite displacements in r²SCAN+rVV10", "program": "The DFT code for the forces and phonopy 4.13 for the interpolation, with our own scripts for the force constants and sums", "known_error": "In our tests on crystals that r²SCAN makes metals without moments, the entropy at 298 K was typically 2% from the measured one and at worst 13% too low (13 crystals), the highest optical frequency at Γ, without any longitudinal shift, typically 4% and at worst 14% (14), and the zone's boundary wasn't tested."}, "notes": ["The force constants are from frozen waves at 4 distinct wavevectors, on a superlattice that is at least 11 Å across.", "The electrons are smeared by 0.15 eV, which weakens any anomaly that comes from the Fermi surface.", "The sums over the modes are given whether or not the crystal survives to each temperature, and leave out anharmonicity, thermal expansion and the electrons' part.", "The k-points can move a metal's low modes far: in our tests a denser mesh raised one by half in one metal, and made a large imaginary one real in another.", "An instability that the Fermi surface causes between the calculated wavevectors could be missed, as could a weak one to a uniform strain.", "The Debye temperature is that of a Debye spectrum with the same mean frequency, and can lie far from the usual one, which rests on the sound waves.", "The dispersion's lines are in the reciprocal axes of the conventional cell, and run from Γ up to the wave that doubles the primitive cell. A point with * is interpolated, which is least sure for the lowest branches, and can make a real mode imaginary.", "The vibrations are calculated without spin–orbit coupling, which can shift them with such heavy atoms."], "caution": "Some of these results are doubtful; see the notes after them.", "structure": {"cell": {"a": 5.815}, "sites": [["Ga", "4e", 0.2615, 0.2615, 0.2615], ["Bi", "1a", 0, 0, 0], ["As", "3c", 0, 0.5, 0.5]], "relaxed_in": "r²SCAN+rVV10", "starting_structure": "a calculated one from the Materials Project"}, "values": {"has_imaginary_modes": false, "highest_frequency_cm-1": 261, "optical_frequencies_at_gamma_cm-1": [57, 57, 57, 70, 70, 70, 188, 188, 188, 218, 218, 224, 224, 224, 233, 233, 233, 237, 247, 247, 247], "frequencies_at_zone_boundary_cm-1": {"R": [43, 43, 43, 55, 55, 55, 56, 56, 174, 174, 174, 206, 214, 214, 214, 225, 233, 233, 233, 238, 238, 246, 246, 246], "X": [49, 49, 66, 66, 76, 85, 85, 103, 118, 124, 170, 170, 188, 199, 222, 222, 222, 234, 237, 237, 244, 244, 252, 261], "M": [52, 52, 66, 71, 72, 90, 90, 98, 138, 138, 140, 159, 207, 207, 213, 220, 230, 230, 234, 240, 240, 250, 250, 250]}, "dispersion_cm-1": {"(ζ, 0, 0)": {"ζ = 0": [0, 0, 0, 57, 57, 57, 70, 70, 70, 188, 188, 188, 218, 218, 224, 224, 224, 233, 233, 233, 237, 247, 247, 247], "ζ = 1/8*": [18, 18, 30, 59, 59, 62, 72, 72, 75, 180, 185, 185, 214, 214, 224, 224, 229, 234, 235, 235, 237, 247, 247, 249], "ζ = 1/4*": [33, 33, 56, 63, 63, 75, 77, 77, 85, 164, 179, 179, 204, 209, 223, 223, 227, 234, 237, 237, 244, 245, 245, 254], "ζ = 3/8*": [45, 45, 65, 65, 71, 83, 83, 97, 97, 144, 173, 173, 193, 203, 222, 222, 223, 234, 238, 238, 244, 244, 250, 259], "ζ = 1/2": [49, 49, 66, 66, 76, 85, 85, 103, 118, 124, 170, 170, 188, 199, 222, 222, 222, 234, 237, 237, 244, 244, 252, 261]}, "(ζ, ζ, 0)": {"ζ = 0": [0, 0, 0, 57, 57, 57, 70, 70, 70, 188, 188, 188, 218, 218, 224, 224, 224, 233, 233, 233, 237, 247, 247, 247], "ζ = 1/8*": [23, 26, 42, 61, 61, 65, 73, 74, 79, 177, 179, 183, 212, 213, 223, 226, 228, 234, 236, 237, 237, 246, 248, 248], "ζ = 1/4*": [40, 48, 65, 66, 69, 78, 82, 87, 95, 155, 162, 174, 201, 210, 220, 224, 227, 235, 236, 240, 241, 246, 249, 249], "ζ = 3/8*": [49, 57, 68, 70, 76, 81, 87, 99, 118, 141, 150, 165, 200, 208, 217, 221, 228, 234, 237, 240, 241, 249, 249, 250], "ζ = 1/2": [52, 52, 66, 71, 72, 90, 90, 98, 138, 138, 140, 159, 207, 207, 213, 220, 230, 230, 234, 240, 240, 250, 250, 250]}, "(ζ, ζ, ζ)": {"ζ = 0": [0, 0, 0, 57, 57, 57, 70, 70, 70, 188, 188, 188, 218, 218, 224, 224, 224, 233, 233, 233, 237, 247, 247, 247], "ζ = 1/8*": [28, 28, 51, 62, 62, 70, 72, 80, 80, 174, 174, 178, 212, 212, 225, 226, 226, 233, 235, 239, 239, 247, 247, 248], "ζ = 1/4*": [43, 43, 64, 64, 70, 70, 92, 92, 112, 156, 156, 170, 208, 208, 221, 226, 226, 233, 236, 241, 241, 247, 248, 248], "ζ = 3/8*": [45, 45, 55, 59, 59, 61, 72, 72, 155, 166, 166, 186, 210, 210, 220, 228, 229, 229, 239, 239, 240, 242, 247, 247], "ζ = 1/2": [43, 43, 43, 55, 55, 55, 56, 56, 174, 174, 174, 206, 214, 214, 214, 225, 233, 233, 233, 238, 238, 246, 246, 246]}}, "density_of_states": {"bin_width_cm-1": 20, "percent_of_modes": [0, 1, 8, 16, 8, 2, 2, 4, 7, 2, 9, 23, 17, 0]}, "mean_frequency_cm-1": 163, "mean_frequency_by_element_cm-1": {"Ga": 169, "Bi": 100, "As": 176}, "debye_temperature_of_the_mean_frequency_K": 313, "widest_gap_cm-1": 0, "zero_point_energy_meV_per_atom": 30.3, "vibrational_free_energy_meV_per_atom": {"50 K": 30, "100 K": 25, "200 K": 4, "298 K": -28, "600 K": -168, "1000 K": -413}, "vibrational_entropy_J_per_K_mol_atoms": {"50 K": 4.8, "100 K": 13.0, "200 K": 26.3, "298 K": 35.4, "600 K": 52.3, "1000 K": 64.9}, "isochoric_heat_capacity_J_per_K_mol_atoms": {"50 K": 8.0, "100 K": 15.9, "200 K": 21.9, "298 K": 23.5, "600 K": 24.6, "1000 K": 24.8}, "isochoric_specific_heat_at_298_K_J_per_g_K": 0.263, "mean_on_site_force_constant_N_per_m": {"Ga": 139, "Bi": 178, "As": 160}, "rms_displacement_along_one_axis_at_298_K_Å": {"Ga": 0.1, "Bi": 0.095, "As": 0.091}, "rms_displacement_along_one_axis_at_0_K_Å": {"Ga": 0.044, "Bi": 0.034, "As": 0.041}}, "ground_state": {"method": "r²SCAN+rVV10", "program": "dft", "energy_above_hull_meV_per_atom": 57, "magnetic_order": "none"}, "notes_on_the_results": {"notes": ["The zone's boundary is listed only where a wave doubles the cell. The softest mode there has 64% of its kinetic energy on Bi and 28% on Ga. Bi moves furthest.", "The spectrum has no gap wider than 6 cm⁻¹.", "It's calculated as a metal, without LO–TO splitting, so if the real crystal has a gap, the top of each band of modes may be too low.", "The remaining notes are on the crystal's structure and ground state.", "The ground state's bands, in r²SCAN+rVV10, touch or overlap only slightly, and that functional can close a real gap."]}, "run_times": {"this_property": ["r²SCAN+rVV10 single point (8 atoms, 432 k-points): 20 s on 4 vCPUs (AMD EPYC).", "r²SCAN+rVV10 single point, 14 runs: from 22 s (8 atoms, 432 k-points) to 77 s (16 atoms, 6×6×6 k-mesh) on 16 vCPUs (AMD EPYC), summing to 12 min.", "phonopy, phonon spectrum and thermal properties from given force constants (8 atoms): 2 s on 4 vCPUs (AMD EPYC).", "phonopy, phonon density of states from given force constants (8 atoms): 2 s on 4 vCPUs (AMD EPYC).", "phonopy, phonon dispersion from given force constants (8 atoms): 2 s on 4 vCPUs (AMD EPYC).", "Together these used 3.3 vCPU-hours."]}}